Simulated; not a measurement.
{"formula": "Ba2YbTaO6", "space_group": "Fm-3m", "property": "phonon spectrum", "method": {"name": "harmonic phonons by finite displacements in r²SCAN", "program": "The DFT code for the forces and phonopy 4.13 for the interpolation, with our own scripts for the force constants and sums"}, "notes": ["The force constants are from frozen waves at 4 distinct wavevectors, on a superlattice that is at least 11 Å across.", "Its magnetic state has less symmetry than its space group, as has any distortion that comes with it, which can split modes, and where it makes two kinds of one named point, the softer is listed.", "The LO–TO splitting is from Born charges and ε∞ found by perturbation theory with PBEsol+U, on the crystal as relaxed in PBEsol+U, with a U of 5.4 eV on Yb, so the longitudinal modes and the highest frequency are less sure than the rest.", "The zone's boundary is listed only where a wave doubles the cell.", "The dispersion's lines are in the reciprocal axes of the conventional cell, and run from Γ up to the wave that doubles the primitive cell. A point with * is interpolated, which is least sure for the lowest branches, and can make a real mode imaginary. At ζ = 0 the longitudinal modes have their shift for that direction. The moments make some equivalent directions unlike. Each line is only one of those, and its indices don't say which.", "A negative frequency is an imaginary one.", "The values leave out spin–orbit coupling.", "The remaining notes are on the crystal's structure and ground state.", "r²SCAN binds trivalent Yb too weakly, by about 0.6 eV for each Yb atom beyond its usual error, and divalent YbCl₂ by 0.4, in our tests against measurement. It also puts Yb's filled 4f levels too high, which narrows the gap of a compound of divalent Yb or closes it.", "Beside the open 4f shell of trivalent Ce, Eu or Yb, the gap in r²SCAN usually opens at the 4f levels, and was 4 to 8 times too narrow in our tests on five oxides.", "With spin–orbit coupling a gap in r²SCAN is usually too narrow, so it needn't be nearer the real one than the gap without.", "r²SCAN can choose the wrong magnetic order, or give one to a crystal that really has none."], "caution": "Some of these results are doubtful; see the notes after them.", "values": {"has_imaginary_modes": null, "most_imaginary_frequency_cm-1": null, "most_imaginary_at": null, "highest_frequency_cm-1": null, "optical_frequencies_at_gamma_cm-1": null, "frequencies_at_zone_boundary_cm-1": null, "dispersion_cm-1": null, "density_of_states": null, "mean_frequency_cm-1": null, "zero_point_energy_meV_per_atom": null, "vibrational_entropy_J_per_K_mol_atoms": null, "isochoric_heat_capacity_J_per_K_mol_atoms": null}, "structure": {"cell": {"a": 8.399}, "sites": [["Ba", "8c", 0.25, 0.25, 0.25], ["Yb", "4a", 0, 0, 0], ["Ta", "4b", 0.5, 0.5, 0.5], ["O", "24e", 0.2626, 0, 0]], "relaxed_in": "r²SCAN", "starting_structure": "a measured one from the Crystallography Open Database"}, "ground_state": {"method": "r²SCAN", "program": "dft", "energy_above_hull_meV_per_atom": 0, "magnetic_order": "ferromagnetic", "kind_of_order_is_decided_in_this_method": false}, "notes_on_the_results": {"notes": ["Harmonic force constants are symmetric, but those from this crystal's frozen waves depart from that by up to 1 eV/Å², where under 0.01 is usual. So the waves' forces are unsound, perhaps because the electrons didn't keep one state as the atoms moved, and they don't show whether the crystal would distort. None of the spectrum's numbers counts as a value.", "There are imaginary modes at 2 of the 4 wavevectors that were calculated. The lowest calculated mode is 338i cm⁻¹ at L. It has 89% of its kinetic energy on O. O moves furthest.", "The optical frequencies at Γ are without the shift of the longitudinal modes, which takes none above the highest.", "The sums over the modes don't count as values, since they need every mode to be real. With every imaginary mode, which is 4.6% of all, taken as a real one of the same size, the sums over the zone give a mean frequency of 274 cm⁻¹, a zero-point energy of 51.0 meV per atom, and at 298 K an entropy of 27.5 and a heat capacity of 20.8 J/(K·mol of atoms). The lowest gap in the spectrum runs from 476 to 518 cm⁻¹.", "The forces are those of its calculated ferromagnetic order at 0 K.", "The remaining notes are on the crystal's structure and ground state.", "A distortion to a lower symmetry strains the crystal by up to 0.2%, which is averaged out in the structure that is given."], "on_the_method": {"known_error": "This calculation's forces are unsound, so the errors that the method had in our tests don't apply to it."}}, "run_times": {"this_property": ["r²SCAN single point, 23 runs (spin-polarised): from 30 s (10 atoms, 8×8×8 k-mesh) to 17 min (20 atoms, 256 k-points) on 16 vCPUs (AMD EPYC), summing to 3.5 h.", "r²SCAN single point, 12 runs (20 atoms, 256 k-points, spin-polarised): 6.8 to 11 min each on 32 vCPUs (AMD EPYC), summing to 1.9 h.", "r²SCAN single point, with its SCF unconverged, 14 runs (20 atoms, 256 k-points, spin-polarised): 14 to 32 min each on 16 vCPUs (AMD EPYC), summing to 5.1 h.", "PBEsol+U single point, 5 runs (10 atoms, spin-polarised): from 8 s (50 k-points, light settings) to 38 s (4×4×4 k-mesh) on 4 vCPUs (AMD EPYC), summing to 88 s.", "PBEsol+U search for the lowest filling of the orbitals, 2 runs (10 atoms, 16 k-points, spin-polarised, light settings): 6 to 21 s each on 4 vCPUs (AMD EPYC).", "PBEsol+U relaxation (10 atoms, 4×4×4 k-mesh, spin-polarised, 8 steps): 98 s on 4 vCPUs (AMD EPYC).", "PBEsol+U relaxation (10 atoms, 7×7×7 k-mesh, spin-polarised, 2 steps): 15 s on 16 vCPUs (AMD EPYC).", "PBEsol+U single point with band energies, 2 runs (10 atoms, 7×7×7 k-mesh, spin-polarised): 46 s (bands at 24 k-points) and 61 s (bands at 61 k-points) on 4 vCPUs (AMD EPYC).", "PBEsol+U DFPT permittivity and Born charges with their ground state (10 atoms, 5×5×5 k-mesh, 6×6×6 k-mesh for the field's response in a reduced basis, 10×10×10 k-mesh for the sum of the electric susceptibility, spin-polarised): 82 s on 16 vCPUs (AMD EPYC).", "phonopy, phonon spectrum and thermal properties from given force constants (10 atoms): 2 s on 4 vCPUs (AMD EPYC).", "phonopy, phonon density of states from given force constants (10 atoms): 2 s on 4 vCPUs (AMD EPYC).", "phonopy, phonon dispersion from given force constants (10 atoms): 2 s on 4 vCPUs (AMD EPYC).", "Together these used 199 vCPU-hours."]}}